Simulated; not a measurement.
{"formula": "Tl2Hg3S4", "space_group": "C2/c", "property": "spin–orbit splittings at the band edges", "method": {"name": "r²SCAN with spin–orbit coupling", "program": "dft", "known_error": "In our tests on 11 semiconductors with no atom heavier than tellurium, r²SCAN's split-off energies were typically 5% under the measured ones (in Carrier and Wei, arXiv:cond-mat/0403409), while its gaps are usually too narrow, and its spin splittings have had only one test against measurement (Sakano et al., arXiv:1205.3005)."}, "notes": ["The bands, and so the gap, were made self-consistent with spin–orbit coupling, with no atom moved.", "The crystal has an inversion, which with time reversal keeps every level twofold, so no band's spins are split.", "Coordinates of k are in the reciprocal axes of the conventional cell.", "The remaining notes are on the crystal's structure and ground state.", "The gap in r²SCAN+rVV10 is typically 20 to 30% too narrow, by our tests."], "structure": {"cell": {"a": 11.538, "b": 6.734, "c": 12.999, "beta": 114.91}, "sites": [["Tl", "8f", 0.1744, 0.0786, 0.0499], ["Hg", "4e", 0, 0.125, 0.25], ["Hg", "8f", 0.059, 0.3869, 0.6527], ["S", "8f", 0.0888, 0.3516, 0.4265], ["S", "8f", 0.1804, 0.1117, 0.7556]], "relaxed_in": "r²SCAN+rVV10", "starting_structure": "a measured one from the Crystallography Open Database"}, "values": {"r²SCAN_gap_without_the_coupling_eV": 1.8, "r²SCAN_gap_with_the_coupling_eV": 1.79, "valence_top_at": "near k = (0.74, 0.39, −0.24)", "conduction_bottom_at": "Γ", "valence_spin_splitting_meV": 0, "valence_spin_splitting_coefficient_α_eV_Å": 0, "conduction_spin_splitting_meV": 0, "conduction_spin_splitting_coefficient_α_eV_Å": 0}, "measured": ["Measured: optical gap 2.05 eV (at an unstated temperature)."], "ground_state": {"method": "r²SCAN+rVV10", "program": "dft", "energy_above_hull_meV_per_atom": 0, "magnetic_order": "none"}, "notes_on_the_results": {"notes": ["Without the coupling, neither edge is a threefold level that lies clear of the other bands, so no split-off energy is given."]}, "run_times": {"this_property": ["r²SCAN single point, 2 runs (18 atoms): 11 s (24 k-points) and 25 s (96 k-points) on 4 vCPUs (Intel Xeon 6975P-C).", "r²SCAN single point with band energies, 4 runs (18 atoms, 24 k-points): from 18 s (bands at 23 k-points) to 27 s (bands at 17 k-points) on 4 vCPUs (Intel Xeon), summing to 89 s.", "r²SCAN+SOC single point with band energies (18 atoms, 24 k-points, with a search for the band edges over many further k-points): 21 s on 16 vCPUs (AMD EPYC).", "Together these used 14 vCPU-minutes."]}}